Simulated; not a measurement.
{"formula": "Ti3Ru2Sn3", "space_group": "P-62m", "property": "plasma frequency and Fermi velocity", "method": {"name": "r²SCAN", "program": "The DFT code and BoltzTraP2 26.3.1", "known_error": "In our tests on 28 metals, its plasma frequencies missed the measured ones by 13% in the median and were mostly too high, most of all in the magnets Fe and FeSn, at 1.7 and 2.6 times the measured."}, "notes": ["BoltzTraP2 interpolated the bands from 336 irreducible k-points. The sums over the Fermi surface are at 300 K, without spin–orbit coupling. The plasma frequency is Drude's, unscreened. All electrons are taken to have one mean free path λ, which isn't calculated. Correlations that make electrons heavier are left out.", "The remaining notes are on the crystal's structure and ground state.", "r²SCAN puts grey tin, the reference for Sn, about 0.1 eV per atom too far below white tin, the metal (against the real difference in Mehl et al., arXiv:2010.07168). So a metal's formation energy can be about 0.1 eV too high for each Sn atom, as our fit to measured intermetallics also finds, with a wide scatter. That changes its energy above the hull only where elemental Sn is a competing phase."], "values": {"plasma_frequency_eV": 2.82, "rms_fermi_velocity_1e5_m_per_s": 3.87, "resistivity_times_mean_free_path_1e-16_ohm_m2": 26.2, "lowest_plasma_frequency_eV": 2.48, "highest_plasma_frequency_eV": 2.97, "resistivity_times_mean_free_path_along_best_axis_1e-16_ohm_m2": 23.6, "resistivity_times_mean_free_path_along_worst_axis_1e-16_ohm_m2": 33.3}, "structure": {"cell": {"a": 7.291, "c": 3.082}, "sites": [["Ti", "3f", 0.4014, 0, 0], ["Ru", "2d", "1/3", "2/3", 0.5], ["Sn", "3g", 0.747, 0, 0.5]], "relaxed_in": "r²SCAN", "starting_structure": "a calculated one from the Alexandria database"}, "ground_state": {"method": "r²SCAN", "program": "dft", "energy_above_hull_meV_per_atom": 99, "magnetic_order": "none"}, "notes_on_the_results": {"notes": ["The plasma frequency is 2.97 eV in the ab plane and 2.48 along c, with a root mean square of 2.82. On their own k-mesh, these sums have 0.36 states per eV and atom at the Fermi level.", "The resistivity times λ is 23.6 × 10⁻¹⁶ Ω m² in the ab plane and 33.3 along c, with a harmonic mean of 26.2."]}, "run_times": {"this_property": ["r²SCAN single point with band energies, 2 runs (8 atoms, 468 k-points): 17 s (bands at 64 k-points) and 50 s (bands at 132 k-points) on 4 vCPUs (Intel Xeon).", "r²SCAN single point with band energies, 3 runs (8 atoms, 468 k-points): from 14 s (bands at 336 k-points) to 25 s (bands at 320 k-points) on 16 vCPUs (Intel Xeon), summing to 61 s.", "BoltzTraP2, band interpolation and Boltzmann transport, 3 runs (8 atoms, 4 bands): from 3 s (64 irreducible k-points) to 4 s (336 irreducible k-points) on 4 vCPUs (AMD EPYC), summing to 10 s.", "Together these used 21 vCPU-minutes."]}}